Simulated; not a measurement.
{"formula": "SrGa2Si2O8", "space_group": "P2_1/c", "property": "point defect", "of": {"defect": "Ga on Si's site", "site": ["Si", "4e", 0.0595, 0.0817, 0.7435]}, "method": {"name": "HSE06 supercell at one k-point, with the atoms held where r²SCAN left them after a search in PBEsol, and corrected for its size", "program": "VASP 6.6.1, with our DFT code for the band gap and the permittivities, and pydefect 0.10.1 for the correction", "known_error": "This sort of defect wasn't checked systematically, but donors' levels deeper than 0.1 eV were 0.3 eV from measured ones on average, and anion vacancies' 0.5 eV; it binds localised holes less deeply than our study in r²SCAN, by up to 2 eV in the widest gaps."}, "notes": ["Charges from +1 to −1 were calculated, in a supercell of 104 atoms whose images lie 12.2 Å apart. There, at one mean-value k-point, away from Γ, VASP relaxed eleven defect structures with PBEsol, and then, with r²SCAN, the best at each charge that the defect held. A relaxation stops, often at its first step in the second functional, once it is predicted to gain under 4 meV more in the first or 8 meV in the second, and that gain is counted. One that runs out of steps may have up to 50 meV left. The size correction (after Kumagai and Oba) uses a static permittivity of 6.5 to 7.1 by axis. Of two sites it is on the one that is lowest at a charge of −1, by 0.06 eV in PBEsol. Its other charges were started only there, and on another site its levels may differ.", "No charge more negative than −1 was calculated, so any level at which this Ga takes electrons into its own s shell is missing. Only the nearest neighbours are listed, so longer bonds may be left out.", "The remaining notes are on the crystal's structure and ground state.", "The gap in r²SCAN is typically 20 to 30% too narrow, by our tests."], "caution": "Some of these results are doubtful; see the notes after them.", "structure": {"cell": {"a": 8.406, "b": 9.512, "c": 9.01, "beta": 90.72}, "sites": [["Sr", "4e", 0.2484, 0.0865, 0.1113], ["Ga", "4e", 0.0731, 0.6902, 0.0534], ["Ga", "4e", 0.4305, 0.0747, 0.7282], ["Si", "4e", 0.0595, 0.0817, 0.7435], ["Si", "4e", 0.4463, 0.7008, 0.062], ["O", "4e", 0.0115, 0.0689, 0.3098], ["O", "4e", 0.0593, 0.6285, 0.6232], ["O", "4e", 0.0635, 0.1932, 0.6074], ["O", "4e", 0.2365, 0.0741, 0.8197], ["O", "4e", 0.2747, 0.6441, 0.0067], ["O", "4e", 0.4261, 0.1965, 0.5727], ["O", "4e", 0.4382, 0.6363, 0.6193], ["O", "4e", 0.4842, 0.0985, 0.3058]], "relaxed_in": "r²SCAN", "starting_structure": "a calculated one from the Materials Project"}, "values": {"host_band_gap_eV": 5.97, "stable_charges": [0, -1], "further_charges_may_be_stable": true, "transition_levels": [{"charges": "0/-1", "above_valence_band_eV": 1.32, "below_conduction_band_eV": 4.65}]}, "ground_state": {"method": "r²SCAN", "program": "our DFT code", "energy_above_hull_meV_per_atom": 0, "magnetic_order": "none"}, "notes_on_the_results": {"notes": ["VASP then ran HSE06 on two of the defect's structures and on the perfect cell, with the atoms held. Those are the states that were stable in r²SCAN or might become so, and the hybrid hasn't tested any other charge. The valence-band top is the perfect cell's highest level, moved by r²SCAN's step from its k-point to the true top, and the gap of 6.0 eV is HSE06's by our DFT code.", "As the Fermi level rises through the gap, the defect's charge goes from 0 to −1. (0/−1) lies 1.32 eV above the valence-band top and 4.65 eV below the conduction-band bottom. No positive state was found to be stable in the gap (but no starting structure put a second hole into the first one's distortion).", "Counting from the valence-band top, the study from r²SCAN's energies, in the same gap, has (0/−1) at 2.13 eV. That study's energy at a charge of 0 isn't plain r²SCAN's, whose self-interaction tends to spread a carrier. The trapped hole's energy is taken from its orbital, as calculated in the same structure without that carrier.", "At a charge of −1, it has 4 O at 1.83 Å, where Si had 4 O at 1.63 Å. At a charge of 0, with one unpaired electron and 81% of the atoms' spin on one O, it has 4 O at 1.79 to 1.93 Å, where Si had 4 O at 1.63 Å.", "With self-interaction taken out, the study in r²SCAN traps a hole 2.13 eV from the valence-band top, at a charge of 0. Methods can differ by half an eV or more on such a carrier, even on one structure.", "HSE06 often makes so wide a gap too narrow, by a few tenths of an eV or, in the widest, by over 2 eV, so levels may lie further from one edge or both than is given, and one just inside the true gap may be missed.", "The remaining notes are on the crystal's structure and ground state.", "Learned potentials relaxed some other structures of this formula and put them higher, and DFT didn't calculate them, so one may still be lower."]}, "run_times": {"this_property": ["Our DFT code, r²SCAN single point (52 atoms, 16 k-points): 17 s on 16 vCPUs (Intel Xeon).", "Our DFT code, HSE06 single point (52 atoms, 8 k-points): 2.5 min on 32 vCPUs (Intel Xeon).", "Our DFT code, r²SCAN single point with band energies (52 atoms, 36 k-points, bands at 4 k-points): 33 s on 16 vCPUs (Intel Xeon).", "Our DFT code, r²SCAN DFPT Γ-point phonons, permittivity and Born charges with their ground state (52 atoms, 16 k-points, further k-points of its own for the field's response): 5.0 min on 16 vCPUs (Intel Xeon).", "pydefect, finite-size charge corrections, 20 runs: 2 to 3 s each on 4 vCPUs, summing to 46 s.", "Its runs, timed or not, include those on the perfect crystal, and the semilocal search for the defect's structures."]}}